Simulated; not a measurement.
{"formula": "Sc2Ge2O7", "space_group": "C2/m", "property": "point defect", "of": {"defect": "Sb on Ge's site"}, "method": {"name": "r²SCAN supercell at one k-point, searched from several starting structures in PBEsol, relaxed in VASP, given its energies by single points in our DFT code, corrected for its size, and set against HSE06's band edges", "program": "VASP 6.6.1 for the supercells' structures, with our DFT code for their energies, our DFT code for the band edges and the permittivity, and pydefect 0.10.1 for the correction", "known_error": "Twenty donors' levels were 0.15 eV from measured ones on average, but the seven deeper than 0.1 eV were 0.4 off and the worst 1.4; formation energies were 0.5 eV off for Schottky and Frenkel pairs, nearly all in halides, and a like calculation of neutral oxygen vacancies was 0.8 eV off. All those tests but the oxygen vacancies' had VASP's energies for the supercells, and not our DFT code's. The cells weren't relaxed again in our DFT code, which would usually change the energies only slightly."}, "notes": ["Charges from +1 to −1 were calculated, in a supercell of 66 atoms whose images lie 9.8 Å apart. There, at one mean-value k-point, away from Γ, VASP relaxed ten defect structures with PBEsol, and then, with r²SCAN, the best at each charge that the defect held. A relaxation stops, often at its first step in the second functional, once it is predicted to gain under 4 meV more in the first or 8 meV in the second, and that gain is counted. One that runs out of steps may have up to 50 meV left. The size correction (after Kumagai and Oba) uses a static permittivity of 12 to 43 by axis.", "The remaining notes are on the crystal's structure and ground state.", "The gap in r²SCAN is typically 20 to 30% too narrow, by our tests."], "caution": "Some of these results are doubtful; see the notes after them.", "structure": {"cell": {"a": 6.569, "b": 8.696, "c": 4.921, "beta": 102.68}, "sites": [["Sc", "4g", 0, 0.3093, 0], ["Ge", "4i", 0.2369, 0, 0.4039], ["O", "2c", 0, 0, 0.5], ["O", "4i", 0.4128, 0, 0.7296], ["O", "8j", 0.2382, 0.1669, 0.2046]], "relaxed_in": "r²SCAN", "starting_structure": "a calculated one from the Open Quantum Materials Database"}, "values": {"host_band_gap_eV": 6.33, "stable_charges": [1, -1], "transition_levels": [{"charges": "+1/-1", "above_valence_band_eV": 3.76, "below_conduction_band_eV": 2.58}], "formation_energy_with_fermi_level_at_valence_band_top_eV": {"+1": -2.2, "0": 2.1, "-1": 5.31}, "formation_energy_with_fermi_level_in_mid_gap_eV": 0.96, "growth_for_these_energies": {"favours_the_defect": "most", "chemical_potentials_from_elements_at_0_K_eV": {"Sb": -0.24, "Ge": -1.09}, "in_equilibrium_with": ["solid Sc₂GeO₅ from the Materials Project", "solid Sb₂O₃ from the Materials Project", "solid ScGeSbO₆ from our own calculations"]}}, "ground_state": {"method": "r²SCAN", "program": "our DFT code", "energy_above_hull_meV_per_atom": 11, "magnetic_order": "none"}, "notes_on_the_results": {"notes": ["The perfect crystal gains by a distortion that a defect or a carrier set off in another calculation, so it is probably unstable at 0 K, and these numbers are for the undistorted form.", "Aligned by the mean electrostatic potential, HSE06's valence-band top lies 0.78 eV below r²SCAN's, and its conduction-band bottom 0.45 eV above r²SCAN's, whose gap is 5.11 eV with the supercell's settings. Unless it is said below, a deep level stays put while those edges move, so its depth changes by that edge's shift.", "The formation energies and levels are from single points in our DFT code with r²SCAN, at the same k-point, on the structures that VASP relaxed: the perfect cell's and the defect's at charges of +1, 0 and −1. The elements' energies are our DFT code's too, as the chemical potentials are. The structures, the spins and the orbitals that decide which states count are VASP's. So are r²SCAN's own gap and band edges above.", "The level (+1/−1) takes more than one electron at once (negative U), and there the charge 0 lies 0.55 eV higher.", "At a charge of +1, it has 5 O at 1.87 to 2.13 Å, where Ge had 4 O at 1.72 to 1.76 Å. At a charge of −1, it has 4 O at 1.99 to 2.22 Å, where Ge had 4 O at 1.72 to 1.76 Å, and lies 0.5 Å off the site, and one O atom has moved 1.4 Å off its site.", "These energies put the crystal 3 meV per atom above its competing phases of other formulas, which is within the functional's error, so it is taken as level with them, which narrows the chemical potentials' range or fixes them.", "O₂ is taken as no richer than at 1000 K and 1 bar, and all else is at 0 K. With the Fermi level less than 2.20 eV above the valence-band top, or less than 1.02 eV below the conduction-band bottom, its energy is below zero, so it would form until it had pushed the Fermi level back.", "Only the nearest neighbours are listed, so longer bonds may be left out. HSE06 often makes so wide a gap too narrow, by a few tenths of an eV or, in the widest, by over 2 eV, so levels may lie further from one edge or both than is given, and one just inside the true gap may be missed. The edges' error also passes into the formation energies of charged states, and of those with a shallow or localised carrier.", "The remaining notes are on the crystal's structure and ground state.", "The crystal lies 11 meV per atom above another structure of this formula, one from the Materials Project in space group Fd-3m."]}, "run_times": {"this_property": ["Our DFT code, r²SCAN single point, 5 runs: from 5 s (11 atoms, 80 k-points) to 50 s (66 atoms, 1 k-point, spin-polarised) on 4 vCPUs, summing to 2.8 min.", "Our DFT code, HSE06 single point with band energies (11 atoms, 48 k-points, bands at 2 k-points): 27 s on 16 vCPUs (AMD EPYC).", "Our DFT code, r²SCAN single point with band energies (11 atoms, 144 k-points, bands at 4 k-points): 7 s on 4 vCPUs (AMD EPYC).", "Our DFT code, r²SCAN DFPT Γ-point phonons, permittivity and Born charges with their ground state (11 atoms, 80 k-points, further k-points of its own for the field's response): 20 s on 16 vCPUs (AMD EPYC).", "pydefect, finite-size charge corrections, 10 runs: 2 to 3 s each on 4 vCPUs (AMD EPYC), summing to 26 s.", "Its runs, timed or not, include those on the perfect crystal, and any on an element, but not those behind its hull of competing phases."]}}